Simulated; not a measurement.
{"formula": "Ni3PdO6", "space_group": "R3", "property": "phonon spectrum", "method": {"name": "harmonic phonons by finite displacements in r²SCAN+U", "program": "The DFT code for the forces and phonopy 4.13 for the dynamical matrices, with our own scripts for the force constants, their interpolation and the sums", "known_error": "In our tests of r²SCAN on magnetic insulators, mostly with a U, the highest optical frequency at Γ, without any longitudinal shift, was typically 1% from the measured one and at worst 35% (17 crystals), and the entropy, which lacks the spins' part, up to 22% too low (4). Those tests had phonopy's usual interpolation, and not this one, which hasn't been tested against measurement. It's least sure for the softest sound waves, which it can make too stiff or too soft, and so for the displacements, above all in layers, chains or molecules."}, "notes": ["The force constants are from frozen waves at 4 distinct wavevectors, on a superlattice that is at least 9 Å across.", "On a superlattice under 10 Å across the displacements may be off by 5% or more, since it has few of the long waves on which they rest.", "The sums over the modes are given whether or not the crystal survives to each temperature, and leave out anharmonicity, thermal expansion and the spins' part.", "An instability between the calculated wavevectors could be missed, as could a weak one to a uniform strain.", "The Debye temperature is that of a Debye spectrum with the same mean frequency, and can lie far from the usual one, which rests on the sound waves.", "Wavevectors q are in the reciprocal axes of the conventional cell.", "The remaining notes are on the crystal's structure and ground state.", "In our tests on oxides of divalent Mn or Ni, the gap in r²SCAN with a U was mostly too narrow, by up to 1.8 eV.", "r²SCAN+U can choose the wrong magnetic order, or give one to a crystal that really has none."], "caution": "Some of these results are doubtful; see the notes after them.", "values": {"has_imaginary_modes": false, "highest_frequency_cm-1": 632, "optical_frequencies_at_gamma_cm-1": [177, 238, 238, 251, 251, 276, 286, 320, 320, 377, 377, 380, 397, 397, 421, 484, 496, 496, 556, 564, 564, 584, 591, 591, 610, 618, 618], "frequencies_at_zone_boundary_cm-1": {"q = (0, 0, 3/2)": [120, 120, 166, 166, 183, 208, 229, 268, 268, 283, 333, 333, 383, 383, 396, 396, 396, 411, 503, 503, 508, 558, 561, 561, 592, 592, 603, 608, 608, 631], "q = (0, 1/2, 1)": [130, 149, 184, 186, 193, 212, 219, 225, 240, 267, 296, 338, 358, 374, 392, 417, 422, 434, 484, 488, 505, 551, 565, 568, 587, 594, 603, 609, 620, 624], "q = (1/2, 0, 1/2)": [138, 147, 150, 155, 198, 216, 246, 252, 258, 268, 277, 317, 358, 373, 402, 421, 433, 439, 492, 500, 513, 547, 560, 569, 579, 594, 596, 619, 622, 632]}, "dispersion_cm-1": {"(ζ, 0, 0)": {"ζ = 0": [0, 0, 0, 177, 238, 238, 251, 251, 276, 286, 320, 320, 377, 377, 380, 397, 397, 421, 484, 496, 496, 556, 564, 564, 584, 591, 591, 610, 618, 618], "ζ = 3/4*": [116, 118, 174, 180, 194, 199, 241, 246, 256, 278, 315, 323, 370, 380, 398, 405, 416, 424, 490, 501, 510, 553, 562, 566, 589, 593, 597, 611, 619, 623], "ζ = 3/2": [130, 149, 184, 186, 193, 212, 219, 225, 240, 267, 296, 338, 358, 374, 392, 417, 422, 434, 484, 488, 505, 551, 565, 568, 587, 594, 603, 609, 620, 624]}, "(ζ, ζ, 0)": {"ζ = 0": [0, 0, 0, 177, 238, 238, 251, 251, 276, 286, 320, 320, 377, 377, 380, 397, 397, 421, 484, 496, 496, 556, 564, 564, 584, 591, 591, 610, 618, 618], "ζ = 1/3*": [145, 152, 162, 177, 189, 206, 226, 234, 263, 273, 293, 305, 360, 382, 397, 423, 430, 433, 486, 499, 507, 550, 561, 567, 583, 592, 599, 617, 621, 629], "ζ = 1/2": [130, 149, 184, 186, 193, 212, 219, 225, 240, 267, 296, 338, 358, 374, 392, 417, 422, 434, 484, 488, 505, 551, 565, 568, 587, 594, 603, 609, 620, 624]}, "(0, 0, ζ)": {"ζ = 0": [0, 0, 0, 177, 238, 238, 251, 251, 276, 286, 320, 320, 377, 377, 380, 397, 397, 421, 484, 496, 496, 556, 564, 564, 584, 591, 591, 610, 618, 618], "ζ = 3/4*": [71, 73, 120, 186, 205, 205, 262, 263, 265, 288, 326, 333, 375, 378, 386, 398, 400, 419, 494, 497, 501, 558, 562, 563, 590, 591, 594, 611, 616, 620], "ζ = 3/2": [120, 120, 166, 166, 183, 208, 229, 268, 268, 283, 333, 333, 383, 383, 396, 396, 396, 411, 503, 503, 508, 558, 561, 561, 592, 592, 603, 608, 608, 631]}}, "density_of_states": {"bin_width_cm-1": 40, "percent_of_modes": [0, 1, 2, 5, 8, 8, 9, 5, 3, 9, 10, 0, 10, 4, 15, 11]}, "mean_frequency_cm-1": 394, "mean_frequency_by_element_cm-1": {"Ni": 270, "Pd": 271, "O": 477}, "debye_temperature_of_the_mean_frequency_K": 756, "widest_gap_cm-1": 44, "branch_groups": [{"branches": 12, "range_cm-1": [0, 338], "kinetic_energy_percent": {"Ni": 60, "O": 20, "Pd": 19}}, {"branches": 6, "range_cm-1": [357, 439], "kinetic_energy_percent": {"O": 80, "Ni": 16}}, {"branches": 3, "range_cm-1": [483, 513], "kinetic_energy_percent": {"O": 94}}, {"branches": 3, "range_cm-1": [546, 570], "kinetic_energy_percent": {"O": 85, "Ni": 12}}, {"branches": 6, "range_cm-1": [578, 632], "kinetic_energy_percent": {"O": 90}}], "zero_point_energy_meV_per_atom": 73.3, "vibrational_free_energy_meV_per_atom": {"50 K": 73, "100 K": 73, "200 K": 67, "298 K": 54, "600 K": -19, "1000 K": -171}, "vibrational_entropy_J_per_K_mol_atoms": {"50 K": 0.4, "100 K": 2.6, "200 K": 9.1, "298 K": 15.5, "600 K": 30.2, "1000 K": 42.2}, "isochoric_heat_capacity_J_per_K_mol_atoms": {"50 K": 1.3, "100 K": 5.6, "200 K": 13.6, "298 K": 18.3, "600 K": 22.9, "1000 K": 24.2}, "isochoric_specific_heat_at_298_K_J_per_g_K": 0.483, "mean_on_site_force_constant_N_per_m": {"Ni": 301, "Pd": 603, "O": 230}, "rms_displacement_along_one_axis_at_298_K_Å": {"Ni": 0.058, "Pd": 0.049, "O": 0.067}, "rms_displacement_along_one_axis_at_0_K_Å": {"Ni": 0.036, "Pd": 0.028, "O": 0.051}, "rms_displacement_by_axis_at_298_K_Å": {"Ni": {"c": 0.06, "perpendicular to c": 0.057}, "Pd": {"c": 0.051, "perpendicular to c": 0.048}, "O": {"c": 0.069, "perpendicular to c": 0.065}}}, "structure": {"cell": {"a": 4.979, "c": 13.544}, "sites": [["Ni", "3a", 0, 0, 0], ["Ni", "3a", 0, 0, 0.1977], ["Ni", "3a", 0, 0, 0.4869], ["Pd", "3a", 0, 0, 0.6855], ["O", "9b", 0.0015, 0.2972, 0.0887], ["O", "9b", 0.0224, 0.6983, 0.5941]], "relaxed_in": "r²SCAN+U (U = 2.4 eV on Ni)", "starting_structure": "a calculated one from the Alexandria database"}, "ground_state": {"method": "r²SCAN+U", "program": "dft", "energy_above_hull_meV_per_atom": 27, "magnetic_order": "ferromagnetic"}, "notes_on_the_results": {"notes": ["For the interpolation, each force constant is shared among its pair's periodic images, with weights that fall as the seventh power of their distance, and the shares are then adjusted to meet Born and Huang's conditions of rotational invariance and zero stress. That leaves the modes at the superlattice's own wavevectors as they were calculated.", "No Born charges could be had, so the LO–TO splitting is left out near Γ, and the top of each band of modes may be too low. So may the highest frequency, and any gap between the bands may be too wide or not be real.", "The zone's boundary is listed only where a wave doubles the cell. The softest mode there has 45% of its kinetic energy on Pd, 30% on Ni and 25% on O, and moves the atoms mostly perpendicular to c.", "The forces are those of its calculated ferromagnetic order at 0 K.", "The dispersion's lines are in the reciprocal axes of the conventional cell, and run from Γ up to the wave that doubles the primitive cell. A point with * is interpolated, which is least sure for the lowest branches, and can make a real mode imaginary, or an imaginary one real. On a superlattice under 10 Å across, a low mode with * can be off by half or more, as one was in our test of HfVGe. Without the LO–TO splitting, its longitudinal modes may be too low at ζ = 0, and any interpolated point is less sure.", "The remaining notes are on the crystal's structure and ground state.", "The gap depends on the magnetic order: on the k-points of the final runs in r²SCAN+U, an order with opposed spins at +1.2 meV per Ni has a gap about 0.3 eV wider than the given order's."]}, "run_times": {"this_property": ["r²SCAN+U single point, 93 runs (spin-polarised): from 21 s (10 atoms, 648 k-points) to 1.7 min (20 atoms, 324 k-points) on 16 vCPUs (AMD EPYC), summing to 1.8 h.", "PBEsol+U single point, 8 runs (10 atoms, spin-polarised): from 5 s (4×4×4 k-mesh, light settings) to 21 s (98 k-points) on 4 vCPUs (AMD EPYC), summing to 1.9 min.", "PBEsol+U single point (10 atoms, 10×10×10 k-mesh, spin-polarised): 14 s on 16 vCPUs (AMD EPYC).", "PBEsol+U search for the lowest filling of the orbitals, 2 runs (10 atoms, 3×3×3 k-mesh, spin-polarised, light settings): 5 to 16 s each on 4 vCPUs (AMD EPYC).", "PBEsol+U relaxation, 2 runs (10 atoms, spin-polarised): 13 s (6×6×6 k-mesh, 7 steps) and 14 s (432 k-points, 4 steps) on 16 vCPUs (AMD EPYC).", "PBEsol+U single point with band energies, 6 runs (10 atoms, 10×10×10 k-mesh, spin-polarised): from 19 s (bands at 75 k-points) to 43 s (bands at 671 k-points) on 16 vCPUs (AMD EPYC), summing to 2.8 min.", "phonopy, phonon spectrum and thermal properties from given force constants (10 atoms): 2 s on 4 vCPUs (Intel Xeon).", "phonopy, phonon spectrum and thermal properties from given force constants (10 atoms): 5 s on 1 vCPU (Intel Xeon).", "phonopy, phonon density of states from given force constants (10 atoms): 2 s on 1 vCPU (Intel Xeon).", "phonopy, phonon dispersion from given force constants (10 atoms): 1 s on 1 vCPU (Intel Xeon).", "Together these used 30 vCPU-hours."]}}